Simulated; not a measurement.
{"formula": "Cu2In2Se3S", "space_group": "C2", "property": "point defect", "of": {"defect": "N on S's site"}, "method": {"name": "r²SCAN supercell at one k-point, searched from several starting structures in PBEsol, corrected for its size, and set against HSE06's band edges", "program": "VASP 6.6.1, with our DFT code for the band edges and the permittivity, and pydefect 0.10.1 for the correction", "known_error": "Twenty-four acceptors' levels were 0.26 eV from measured ones on average, and mostly too deep; formation energies were 0.5 eV off for Schottky and Frenkel pairs, nearly all in halides, and a like calculation of neutral oxygen vacancies was 0.8 eV off."}, "notes": ["N₂ is taken as no richer than at 1000 K and 1 bar, and all else is at 0 K.", "Only the nearest neighbours are listed, so longer bonds may be left out.", "The remaining notes are on the crystal's structure and ground state.", "r²SCAN puts Cu's and Ag's filled d levels too high, so such a compound's gap is typically 0.6 to 1.1 eV too narrow, and can close."], "caution": "Some of these results are doubtful; see the notes after them.", "values": {"host_band_gap_eV": 0.88, "stable_charges": [0, -1], "transition_levels": [{"charges": "0/-1", "above_valence_band_eV": 0.04, "below_conduction_band_eV": 0.84, "kind": "shallow acceptor"}], "formation_energy_with_fermi_level_at_valence_band_top_eV": {"0": 3.05, "-1": 3.09}, "formation_energy_with_fermi_level_in_mid_gap_eV": 2.65, "growth_for_these_energies": {"favours_the_defect": "most", "chemical_potentials_from_elements_at_0_K_eV": {"N": -1.03, "S": -1.04}, "in_equilibrium_with": ["elemental Cu", "N₂ gas at 1000 K and 1 bar", "solid CuInS₂ from the Materials Project", "solid CuInSe₂ from the Materials Project", "solid InSe from the Materials Project"]}}, "structure": {"cell": {"a": 12.878, "b": 5.727, "c": 5.736, "beta": 116.42}, "sites": [["Cu", "4c", 0.118, 0, 0.8516], ["In", "4c", 0.1237, 0.4808, 0.3776], ["Se", "2a", 0, 0.7674, 0], ["Se", "4c", 0.2502, 0.2362, 0.2175], ["S", "2b", 0, 0.215, 0.5]], "relaxed_in": "r²SCAN", "starting_structure": "a calculated one, made by putting other elements into a structure from the Materials Project or the Crystallography Open Database and relaxing it with the learned potential PET-OMat"}, "ground_state": {"method": "r²SCAN", "program": "our DFT code", "energy_above_hull_meV_per_atom": 2, "magnetic_order": "none"}, "notes_on_the_results": {"notes": ["Charges from +1 to −1 were calculated, in a supercell of 48 atoms whose images lie 10.7 Å apart. There, at one mean-value k-point, away from Γ, VASP relaxed ten defect structures with PBEsol, and then, with r²SCAN, the best at each charge that the defect held. A relaxation stops, often at its first step in the second functional, once it is predicted to gain under 4 meV more in the first or 8 meV in the second, and that gain is counted. One that runs out of steps may have up to 50 meV left. The size correction (after Kumagai and Oba) uses a static permittivity of 12.3 to 13.2 by axis, from our DFT code's perturbation theory with r²SCAN. That functional gives this crystal a direct gap of only 0.15 eV, so the permittivity is a rough one, from a coarse k-mesh that avoids the points of high symmetry.", "Aligned by the mean electrostatic potential, HSE06's valence-band top lies 0.60 eV below r²SCAN's, and its conduction-band bottom 0.12 eV above r²SCAN's, whose gap is 0.16 eV with the supercell's settings. Unless it is said below, a deep level stays put while those edges move, so its depth changes by that edge's shift.", "The level (0/−1) is shallow: no deeper state of its hole was found by a search that began in PBEsol, and a hydrogen-like model with a calculated band mass of 0.44 free-electron masses binds it by roughly 0.037 eV.", "At a charge of −1, it has 2 Cu at 1.95 Å and 2 In at 2.12 Å, where S had 2 Cu at 2.27 Å and 2 In at 2.52 Å.", "These energies put the crystal 2 meV per atom above its competing phases of other formulas, which is within the functional's error, so it is taken as level with them, which narrows the chemical potentials' range or fixes them.", "At a charge of −1 at least one starting structure didn't settle, or rearranged the whole cell, and is left out.", "These numbers aren't settled, and are only for information. With the Fermi level at the valence-band top, the formation energy came out at 6.93 eV at a charge of +1."]}, "run_times": {"this_property": ["Our DFT code, r²SCAN single point (8 atoms, 48 k-points): 13 s on 4 vCPUs (AMD EPYC).", "Our DFT code, HSE06 single point, 2 runs (8 atoms, 75 k-points): 71 s to 1.7 min each on 16 vCPUs (AMD EPYC).", "Our DFT code, HSE06 single point with band energies (8 atoms, 75 k-points, bands at 5 k-points): 98 s on 16 vCPUs (AMD EPYC).", "Our DFT code, r²SCAN single point with band energies (8 atoms, 5×5×5 k-mesh, bands at 4 k-points): 17 s on 4 vCPUs (AMD EPYC).", "Our DFT code, r²SCAN DFPT permittivity and Born charges with their ground state (8 atoms, 50 k-points): 2.9 min on 16 vCPUs (AMD EPYC).", "Our DFT code, r²SCAN DFPT Γ-point phonons with their ground state (8 atoms, 50 k-points): 15 min on 16 vCPUs (AMD EPYC).", "pydefect, finite-size charge corrections, 9 runs: 1 to 3 s each on 4 vCPUs, summing to 19 s.", "Its runs, timed or not, include those on the perfect crystal, and any on an element, but not those behind its hull of competing phases."]}}